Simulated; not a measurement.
{"formula": "TeSe2", "space_group": "P2", "property": "Bader charges", "method": {"name": "r²SCAN+rVV10, with Bader's analysis of the density", "program": "our DFT code", "known_error": "In our tests on over 100 crystals, our DFT code's and VASP's mean charges of an element differed by 0.01 e in the median, and by about 0.3 e at most, in perchlorates, where our DFT code's match a calculation with all the electrons."}, "notes": ["Sites are numbered by element in the order of the structure's list, and are given only where an element's atoms differ by 0.05 e or more.", "A Bader charge is not an oxidation state: in a salt it's usually smaller, and in an alloy it also counts how the atoms share the space.", "Our own script averages the atoms' charges, and gives any maximum of the density on a bond between two like atoms of a non-metal or metalloid to those atoms.", "The values leave out spin–orbit coupling.", "The remaining notes are on the crystal's structure and ground state.", "With spin–orbit coupling a gap in r²SCAN+rVV10 is usually too narrow, so it needn't be nearer the real one than the gap without."], "caution": "The crystal's structure or ground state is in some doubt; see the notes after the results.", "values": {"mean_charges_e": {"Te": 0.22, "Se": -0.11}, "charges_of_unlike_sites_e": {"Se1": -0.31, "Se2": -0.09, "Se3": -0.03}, "mean_basin_volumes_Å3": {"Te": 32.5, "Se": 27.6}}, "structure": {"cell": {"a": 5.321, "b": 4.374, "c": 7.537, "beta": 90.73}, "sites": [["Te", "2e", 0.3282, 0, 0.1357], ["Se", "1a", 0, 0.6249, 0], ["Se", "1b", 0, 0.1876, 0.5], ["Se", "2e", 0.334, 0.5198, 0.61]], "relaxed_in": "r²SCAN+rVV10", "starting_structure": "a calculated one from the Alexandria database"}, "ground_state": {"method": "r²SCAN+rVV10", "program": "our DFT code", "energy_above_hull_meV_per_atom": 30, "magnetic_order": "none"}, "notes_on_the_results": {"notes": ["The remaining notes are on the crystal's structure and ground state.", "The crystal's relaxation moved far from the starting structure.", "The crystal's relaxation began in space group P1 with 6 atoms in the primitive cell, and ended within 0.03 Å of the higher symmetry of space group P2.", "The crystal lies 30 meV per atom above another structure of this formula, one from the Materials Project in space group C2.", "In r²SCAN+rVV10, a gap as narrow as this crystal's is often half the real one, or less."]}, "run_times": {"this_property": ["Our DFT code, r²SCAN+rVV10 single point with Bader charges (6 atoms, 224 k-points): 11 s on 16 vCPUs (AMD EPYC)."]}}